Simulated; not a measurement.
{"series": "Monolayers with P on the site of an anion beside P on the site of an anion in the same plane of atoms", "what_changes": "the host", "about": "These values are gathered from the members' own records, and the series may have further members that aren't given here. A pair of members is compared in the methods that have both. The methods disagree on it if two put it in opposite orders, each by more than any stated margin, and it's otherwise too close to tell if one is within that margin. Signs are counted likewise. A percentage is null where the mean size is within the margin. Agreement between methods doesn't show that they're right.", "quantities": [{"quantity": "the neutral defect's formation energy, with every element from its own phase, in eV", "methods_and_checks": ["Plane-wave DFT, of single defects or pairs in free-standing monolayers, in cells of 72 to 252 sites at Γ, with no spin–orbit coupling. Each charge's lowest shape and spin was searched for, and charged cells are corrected to a lone defect. HSE06, r²SCAN+rVV10 and rev-vdW-DF2 are relaxed on their own lattices. The screened hybrid, whose exact exchange follows the sheet's screening, is a single point on HSE06's structure. X_Y is X on a site of Y, v a vacancy, ad an adatom and i an interstitial. The levels missed their lab check, by about 15% of the gap against 12 that were measured on substrates, and ordered those no better than chance. HSE06's type of doping was right in 24 of 26 cases. No formation energy was checked against a measurement."], "members": [{"member": "P_S–P_S in MoS₂", "HSE06": 4.02, "r²SCAN+rVV10": 4.1, "rev-vdW-DF2": 3.85}, {"member": "P_S–P_S in WS₂", "note": "At the charge 0, r²SCAN+rVV10 has another shape or spin than HSE06, and rev-vdW-DF2 starts from that.", "HSE06": 4.31, "r²SCAN+rVV10": 4.22, "rev-vdW-DF2": 4.02}, {"member": "P_Se–P_Se in WSe₂", "HSE06": 3.08, "r²SCAN+rVV10": 2.92, "rev-vdW-DF2": 2.68}, {"member": "P_Se–P_Se in MoSe₂", "HSE06": 3.06, "r²SCAN+rVV10": 2.97, "rev-vdW-DF2": 2.74}, {"member": "P_Te–P_Te in MoTe₂", "note": "At the charge 0, r²SCAN+rVV10 has another shape or spin than HSE06, and rev-vdW-DF2 starts from that.", "HSE06": 1.26, "r²SCAN+rVV10": 1.14, "rev-vdW-DF2": 0.95}], "agreement": {"margin": 0.1, "all methods": {"on_each_member's_sign": {"agree": 5, "disagree": 0}, "on_each_pair's_order": {"agree": 9, "disagree": 0, "too_close_to_tell": 1}}, "r²SCAN+rVV10 against HSE06": {"on_each_member's_sign": {"agree": 5, "disagree": 0}, "on_each_pair's_order": {"agree": 9, "disagree": 0, "too_close_to_tell": 1}, "mean_difference": -0.076, "mean_absolute_difference_as_percent_of_the_mean_size": 3.4, "mean_absolute_difference_in_changes_between_members_as_percent_of_their_mean_size": 7.2}, "rev-vdW-DF2 against HSE06": {"on_each_member's_sign": {"agree": 5, "disagree": 0}, "on_each_pair's_order": {"agree": 9, "disagree": 0, "too_close_to_tell": 1}, "mean_difference": -0.298, "mean_absolute_difference_as_percent_of_the_mean_size": 9.5, "mean_absolute_difference_in_changes_between_members_as_percent_of_their_mean_size": 6.9}}}, {"quantity": "the (+1/0) level, in eV above the middle of each method's own gap", "methods_and_checks": ["Plane-wave DFT, of single defects or pairs in free-standing monolayers, in cells of 72 to 252 sites at Γ, with no spin–orbit coupling. Each charge's lowest shape and spin was searched for, and charged cells are corrected to a lone defect. HSE06, r²SCAN+rVV10 and rev-vdW-DF2 are relaxed on their own lattices. The screened hybrid, whose exact exchange follows the sheet's screening, is a single point on HSE06's structure. X_Y is X on a site of Y, v a vacancy, ad an adatom and i an interstitial. The levels missed their lab check, by about 15% of the gap against 12 that were measured on substrates, and ordered those no better than chance. HSE06's type of doping was right in 24 of 26 cases. No formation energy was checked against a measurement."], "members": [{"member": "P_S–P_S in MoS₂", "note": "HSE06's gap is 2.22 eV. At the charge +1 the carrier is lower when spread over the cell in HSE06 and r²SCAN+rVV10, where a higher state that holds it is counted.", "HSE06": -1.53, "screened hybrid": -1.5, "r²SCAN+rVV10": -1.54, "rev-vdW-DF2": -1.65}, {"member": "P_S–P_S in WS₂", "note": "No such level was found in or near the gap."}, {"member": "P_Se–P_Se in WSe₂", "note": "HSE06's gap is 2.08 eV. The defect overlaps its images, so this value depends on the cell's size.", "HSE06": -1.3, "screened hybrid": -1.25}, {"member": "P_Se–P_Se in MoSe₂", "note": "No such level was found in or near the gap."}, {"member": "P_Te–P_Te in MoTe₂", "note": "HSE06's gap is 1.57 eV. At the charge 0, r²SCAN+rVV10 has another shape or spin than HSE06, and rev-vdW-DF2 starts from that.", "HSE06": -0.77, "screened hybrid": -0.73, "r²SCAN+rVV10": -0.71, "rev-vdW-DF2": -0.76}], "agreement": {"margin": 0.1, "all methods": {"on_each_member's_sign": {"agree": 3, "disagree": 0}, "on_each_pair's_order": {"agree": 3, "disagree": 0}}, "screened hybrid against HSE06": {"on_each_member's_sign": {"agree": 3, "disagree": 0}, "on_each_pair's_order": {"agree": 3, "disagree": 0}, "mean_difference": 0.04, "mean_absolute_difference_as_percent_of_the_mean_size": 3.3, "mean_absolute_difference_in_changes_between_members_as_percent_of_their_mean_size": 2.6}, "r²SCAN+rVV10 against HSE06": {"on_each_member's_sign": {"agree": 2, "disagree": 0}, "on_each_pair's_order": {"agree": 1, "disagree": 0}, "mean_difference": 0.025, "mean_absolute_difference_as_percent_of_the_mean_size": 3.0, "mean_absolute_difference_in_changes_between_members_as_percent_of_their_mean_size": 9.2}, "rev-vdW-DF2 against HSE06": {"on_each_member's_sign": {"agree": 2, "disagree": 0}, "on_each_pair's_order": {"agree": 1, "disagree": 0}, "mean_difference": -0.055, "mean_absolute_difference_as_percent_of_the_mean_size": 5.7, "mean_absolute_difference_in_changes_between_members_as_percent_of_their_mean_size": 17.1}}}, {"quantity": "the (0/-1) level, in eV above the middle of each method's own gap", "methods_and_checks": ["Plane-wave DFT, of single defects or pairs in free-standing monolayers, in cells of 72 to 252 sites at Γ, with no spin–orbit coupling. Each charge's lowest shape and spin was searched for, and charged cells are corrected to a lone defect. HSE06, r²SCAN+rVV10 and rev-vdW-DF2 are relaxed on their own lattices. The screened hybrid, whose exact exchange follows the sheet's screening, is a single point on HSE06's structure. X_Y is X on a site of Y, v a vacancy, ad an adatom and i an interstitial. The levels missed their lab check, by about 15% of the gap against 12 that were measured on substrates, and ordered those no better than chance. HSE06's type of doping was right in 24 of 26 cases. No formation energy was checked against a measurement."], "members": [{"member": "P_S–P_S in MoS₂", "note": "HSE06's gap is 2.22 eV.", "HSE06": -0.29, "screened hybrid": -0.25, "r²SCAN+rVV10": -0.32, "rev-vdW-DF2": -0.23}, {"member": "P_S–P_S in WS₂", "note": "HSE06's gap is 2.36 eV. At the charge 0, r²SCAN+rVV10 has another shape or spin than HSE06, and rev-vdW-DF2 starts from that.", "HSE06": -0.53, "screened hybrid": -0.49, "r²SCAN+rVV10": -0.42, "rev-vdW-DF2": -0.39}, {"member": "P_Se–P_Se in WSe₂", "note": "HSE06's gap is 2.08 eV. In r²SCAN+rVV10 with spin–orbit coupling a carrier spreads over the cell, unlike in HSE06.", "HSE06": -0.45, "screened hybrid": -0.42, "r²SCAN+rVV10": -0.38, "rev-vdW-DF2": -0.37}, {"member": "P_Se–P_Se in MoSe₂", "note": "HSE06's gap is 1.98 eV.", "HSE06": -0.27, "screened hybrid": -0.25, "r²SCAN+rVV10": -0.21, "rev-vdW-DF2": -0.24}, {"member": "P_Te–P_Te in MoTe₂", "note": "HSE06's gap is 1.57 eV. At the charge 0, r²SCAN+rVV10 has another shape or spin than HSE06, and rev-vdW-DF2 starts from that.", "HSE06": -0.03, "screened hybrid": -0.06, "r²SCAN+rVV10": -0.01, "rev-vdW-DF2": 0.02}], "agreement": {"margin": 0.1, "all methods": {"on_each_member's_sign": {"agree": 4, "disagree": 0, "too_close_to_tell": 1}, "on_each_pair's_order": {"agree": 6, "disagree": 0, "too_close_to_tell": 4}}, "screened hybrid against HSE06": {"on_each_member's_sign": {"agree": 4, "disagree": 0, "too_close_to_tell": 1}, "on_each_pair's_order": {"agree": 8, "disagree": 0, "too_close_to_tell": 2}, "mean_difference": 0.02, "mean_absolute_difference_as_percent_of_the_mean_size": 10.2, "mean_absolute_difference_in_changes_between_members_as_percent_of_their_mean_size": 13.6}, "r²SCAN+rVV10 against HSE06": {"on_each_member's_sign": {"agree": 4, "disagree": 0, "too_close_to_tell": 1}, "on_each_pair's_order": {"agree": 6, "disagree": 0, "too_close_to_tell": 4}, "mean_difference": 0.046, "mean_absolute_difference_as_percent_of_the_mean_size": 18.5, "mean_absolute_difference_in_changes_between_members_as_percent_of_their_mean_size": 28.0}, "rev-vdW-DF2 against HSE06": {"on_each_member's_sign": {"agree": 4, "disagree": 0, "too_close_to_tell": 1}, "on_each_pair's_order": {"agree": 8, "disagree": 0, "too_close_to_tell": 2}, "mean_difference": 0.072, "mean_absolute_difference_as_percent_of_the_mean_size": 22.9, "mean_absolute_difference_in_changes_between_members_as_percent_of_their_mean_size": 21.2}}}]}